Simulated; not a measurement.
{"formula": "CsLi2Cl3", "space_group": "Pbcn", "property": "lattice thermal conductivity", "of": {"temperature_K": 600}, "method": {"name": "the phonons' Boltzmann equation with three-phonon, four-phonon and isotope scattering, and wave-like tunnelling between branches, on forces from r²SCAN+rVV10", "program": "The DFT code, phono3py 4.13 and FourPhonon 1.3, with our own scripts for the force constants", "known_error": "In our tests near 300 K, some in PBEsol, crystals that were too anharmonic for this method or had imaginary modes came out at 0.3 to 4 times the measured value."}, "notes": ["The crystal is taken as perfectly ordered, and any mixing of its elements on one kind of site, as in a solid solution, would usually lower the conductivity, and greatly if their masses differ widely.", "An element's sites are numbered in the order in which the structure lists them.", "Wavevectors q are in the reciprocal axes of the conventional cell.", "The remaining notes are on the crystal's structure and ground state.", "The gap of a halide in r²SCAN+rVV10 is typically 25 to 35% too narrow, by our tests."], "caution": "Some of these results are doubtful; see the notes after them.", "values": {"conductivity_W_per_m_K": null}, "structure": {"cell": {"a": 12.282, "b": 7.302, "c": 6.75}, "sites": [["Cs", "4c", 0, 0.1893, 0.25], ["Li", "8d", 0.1864, 0.3526, 0.7378], ["Cl", "4c", 0, 0.6786, 0.25], ["Cl", "8d", 0.2436, 0.0992, 0.5557]], "relaxed_in": "r²SCAN+rVV10", "starting_structure": "a calculated one from the Materials Project"}, "ground_state": {"method": "r²SCAN+rVV10", "program": "dft", "energy_above_hull_meV_per_atom": 1, "magnetic_order": "none"}, "notes_on_the_results": {"notes": ["The conductivity isn't settled, since in displacements as large as thermal motion's at 600 K the cubic forces are 43.4% of the harmonic ones, and we trust force constants of the lattice at rest only up to 30%. The fitted force constants give no imaginary phonon.", "Its phonons' widths are on average 20.4% of their frequencies, counting none as over 100%, where we trust this perturbation theory only up to 8%. Without four-phonon scattering, whose calculated rates are unsure once they are so high, the mean width would be 10.0%. The solution itself came to 0.42 W/(m K), as a mean over directions. That and the figures below may be far off, and count as no values. In our tests, crystals that were too anharmonic mostly came out at 0.4 to 0.9 times their measured conductivities, but CuI at 4 times. The force constants were fitted to the forces in 58 randomly displaced supercells, with Born charges found by perturbation theory with r²SCAN.", "By direction, the solution came to 0.42 W/(m K) along a, 0.40 along b and 0.45 along c.", "The heat capacity is 1.60 MJ/(m³ K). In displacements as large as classical thermal motion's, the cubic forces are 43% of the harmonic ones. The strongest bonds set that figure, which says little of a loosely held atom. Over all the modes, most of which carry little heat, the phonons' widths are on average 20.4% of their frequencies, and would be 10.0% without four-phonon scattering. Four-phonon collisions make 32% of the scattering of those that carry the heat.", "Half of the heat is carried by phonons below 97 cm⁻¹, and nine tenths below 195, in a spectrum that reaches 453 and whose widest gap runs from 217 to 327. Half is carried by free paths of over 0.85 nm, in modes that hold 4.3% of the heat capacity. Half is carried by phonons that are faster than 1.4 km/s, and half by those that live longer than 0.56 ps. These medians follow whichever modes still carry the heat, so more scattering can raise them.", "By frequency, in steps of 25 cm⁻¹ from zero, the shares of the heat are 23, 16, 6, 6, 8, 9, 13, 12 and 4%, with 4% above 225. By branch, counted from the lowest at each wavevector, the first 6 carry 12, 13, 7, 4, 1 and 1%, and the other 66 together 62%.", "These are the 8 modes with the largest shares of the heat on this mesh of 245 wavevectors, each with its number of equivalent wavevectors, its frequency, speed and lifetime, and their joint share: branch 3 at q = (1/5, 0, 0), ×2, 22 cm⁻¹, 3.8 km/s, 3.9 ps, 2.6%; branch 2 at q = (1/5, 0, 1/7), ×4, 21 cm⁻¹, 2.2 km/s, 3.8 ps, 1.9%; branch 2 at q = (1/5, 0, 0), ×2, 9 cm⁻¹, 1.6 km/s, 12 ps, 1.4%; branch 2 at q = (0, 1/7, 0), ×2, 10 cm⁻¹, 1.4 km/s, 11 ps, 1.3%; branch 3 at q = (1/5, 1/7, 0), ×4, 26 cm⁻¹, 2.7 km/s, 1.9 ps, 1.3%; branch 2 at q = (1/5, 1/7, 1/7), ×8, 22 cm⁻¹, 2.0 km/s, 1.7 ps, 1.3%; branch 1 at q = (1/5, 0, 1/7), ×4, 13 cm⁻¹, 1.5 km/s, 5.5 ps, 1.2%; branch 1 at q = (1/5, 1/7, 0), ×4, 13 cm⁻¹, 1.5 km/s, 5.1 ps, 1.1%. The modes nearest Γ also stand for the longer waves that the mesh misses, so their shares, and those of the lowest frequencies, depend on the mesh. The four-phonon rates are sampled at random, so the lifetime and share of a mode that is scattered mostly that way can be far off.", "It would be 23% higher without four-phonon scattering, 1% higher with one isotope of each element, and the same by relaxation times, which treat every collision as resisting the flow. Tunnelling between modes gives 58% of it, or 0.25 W/(m K), which is left out of the shares of the heat above. Our own correction for the longest sound waves, which phono3py's mesh samples poorly, gives 3% of the conductivity. In grains of 100 nm, whose walls scatter every phonon, it is 0.42 W/(m K), or 100% as much. That includes 0.25 W/(m K) of tunnelling, which was calculated again with the walls' scattering added to the modes' widths. Of the heat in those grains, tunnelling aside, half is carried below 100 cm⁻¹ and nine tenths below 196, and the lowest three branches carry 30%. With tunnelling, the conductivity within such a grain is 0.41 W/(m K) along a, 0.40 along b and 0.45 along c. Tunnelling isn't calculated again for the mean values without four-phonon scattering and with one isotope of each element, but is held at 0.25 W/(m K).", "By the fitted force constants, the lowest optical mode at Γ is 20 cm⁻¹, with 61% of its kinetic energy on Cl (56% on Cl2) and 35% on Cs; and the lowest mode of the waves that double the cell, at q = (1/2, 0, 0), is 20 cm⁻¹, moving the atoms mostly along b, with 59% of its kinetic energy on Cs and 37% on Cl (24% on Cl2 and 12% on Cl1). Under 40 cm⁻¹ the fit can be off by tens of cm⁻¹, and can hide a weak instability. A mode can be low because its atoms are heavy, so these shares needn't show which atom is held most loosely.", "At 600 K its phonons are strongly damped. Heat then also shifts their frequencies, which is left out, and can change the value by a third or more.", "A separate calculation of its harmonic spectrum, by frozen waves, found no imaginary mode at its own wavevectors."]}, "run_times": {"this_property": ["Drawing of randomly displaced supercells: 2 s on 4 vCPUs (AMD EPYC).", "r²SCAN+rVV10 single point, 62 runs: from 6 s (72 atoms, 2 k-points) to 31 s (120 atoms, 6 k-points) on 16 vCPUs (AMD EPYC), summing to 14 min.", "r²SCAN DFPT permittivity and Born charges with their ground state (24 atoms, 18 k-points, further k-points of its own for the field's response): 12 s on 16 vCPUs (AMD EPYC).", "phono3py and FourPhonon, phonon Boltzmann transport with three-phonon scattering and randomly sampled four-phonon processes, after a fit of force constants to given forces (24 atoms, 245 three-phonon q-points): 6.7 min on 16 vCPUs (AMD EPYC).", "Together these used 5.6 vCPU-hours."]}}